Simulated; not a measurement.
{"formula": "Ni2PdBi4", "space_group": "C2/m", "property": "relaxed structure and formation energy", "method": {"name": "r²SCAN", "program": "dft", "known_error": "On compounds other than oxides and halides in our tests, it missed measured formation enthalpies by 0.06 eV per atom and volumes by 1.6% on average. Its competing phases and elements may have used any of our builds. Put on one zero, their energies agreed within 0.13 meV per atom in nine of ten, but about one magnetic run in fifty ended in another state."}, "notes": ["A learned potential took the relaxation's first steps, and DFT finished it. No distortion of lower symmetry was looked for, except any that an order of spins or orbitals brings, so the crystal may be unstable against one.", "The values with spin–orbit coupling rest on a further run, with no atom moved. All the others leave it out. In our tests on four compounds of Pb, formation energies lay 0.12 eV per atom below measured enthalpies on average without the coupling, and 0.03 below with it.", "The hull is built from a list of measured and predicted phases of these elements, in the same method. Most of those were relaxed by a learned potential and then loosely by DFT, which in a few left the potential's cell as it was.", "In our tests the cohesive energies of 22 transition metals missed by 0.4 eV per atom on average, and a compound carries its elements' errors in proportion.", "Without spin–orbit coupling, which lowers free atoms of Tl, Pb, Bi and Po, the cohesive energy is too high.", "The states at the Fermi level are averaged over about 0.1 eV.", "A label such as Bi1 counts that element's sites, in the structure's order.", "Our list of phases has no other structure of this formula, so none was compared."], "values": {"formation_energy_eV_per_atom": -0.074, "energy_above_hull_meV_per_atom": 18, "cohesive_energy_eV_per_atom": 3.29, "band_gap_eV": 0.0, "states_at_fermi_level_per_eV_per_atom": 0.44, "unenhanced_sommerfeld_coefficient_mJ_per_K2_per_mol_of_atoms": 1.03, "density_g_per_cm3": 10.97, "volume_Å3_per_atom": 22.91, "magnetic_order": "none", "formation_energy_with_spin_orbit_eV_per_atom": -0.016, "band_gap_with_spin_orbit_eV": 0.0, "states_at_fermi_level_with_spin_orbit_per_eV_per_atom": 0.53, "dimensions_of_bonding": 3, "is_polar": false, "nearest_neighbours_Å": {"Ni–Bi": 2.64, "Ni–Pd": 2.79}, "neighbours": {"Ni": "6 Bi (2 at 2.64, 2 at 2.66 and 2 at 2.72 Å) and 1 Pd at 2.79 Å", "Pd": "2 Ni at 2.79 Å and 6 Bi (4 at 2.80 and 2 at 2.87 Å)", "Bi1": "3 Ni (2 at 2.64 and 1 at 2.66 Å) and 1 Pd at 2.87 Å", "Bi2": "3 Ni (1 at 2.66 and 2 at 2.72 Å) and 2 Pd at 2.80 Å"}, "shortest_distances_of_other_pairs_Å": {"Bi–Bi": 3.44, "Ni–Ni": 3.98}, "lowest_mixture_of_other_formulas": [{"formula": "PdBi2", "space_group": "Fm-3m", "share_of_atoms": 0.429, "formation_energy_eV_per_atom": -0.214, "structure_is_from": "Alexandria"}, {"formula": "Bi", "share_of_atoms": 0.286}, {"formula": "Ni", "share_of_atoms": 0.286}], "energy_above_that_mixture_meV_per_atom": 18}, "structure": {"cell": {"a": 13.1, "b": 4.089, "c": 7.004, "beta": 121.25}, "sites": [["Ni", "4i", 0.2486, 0, 0.2549], ["Pd", "2a", 0, 0, 0], ["Bi", "4i", 0.1362, 0, 0.4801], ["Bi", "4i", 0.3642, 0, 0.0356]], "relaxed_in": "r²SCAN", "before_relaxation": {"source": "a calculated one from the Alexandria database", "space_group": "C2/m", "cell": {"a": 13.213, "b": 4.132, "c": 7.073, "beta": 121.59}, "sites": [["Ni", "4i", 0.2462, 0, 0.2527], ["Pd", "2a", 0, 0, 0], ["Bi", "4i", 0.1355, 0, 0.4811], ["Bi", "4i", 0.3661, 0, 0.0416]]}}, "notes_on_the_results": {"notes": ["The formation energy is relative to ferromagnetic fcc Ni, fcc Pd (ferromagnetic in r²SCAN, unlike the real metal; the moments lower that metal by about 10 meV per Pd atom) and rhombohedral Bi.", "The PdBi₂ in the mixture lies 18 meV per atom below a measured form, which is in space group C2/m (COD 9012855).", "No lower state came from starting with parallel or opposed spins."]}, "run_times": {"relaxation_and_ground_state": ["The learned potential PET-OMat, first guess at the structure, which DFT may not use (7 atoms): 8 s on 4 vCPUs (Intel Xeon).", "r²SCAN single point, 10 runs (7 atoms): from 12 s (225 k-points, light settings) to 30 s (540 k-points) on 4 vCPUs (AMD EPYC), summing to 3.2 min.", "r²SCAN single point, 4 runs (14 atoms, spin-polarised, light settings): from 15 s (120 k-points) to 28 s (144 k-points) on 16 vCPUs (AMD EPYC), summing to 74 s.", "r²SCAN relaxation (7 atoms, 240 k-points, 5 steps): 15 s on 16 vCPUs (AMD EPYC).", "r²SCAN single point with band energies (7 atoms, 288 k-points, bands at 372 k-points): 18 s on 16 vCPUs (AMD EPYC).", "r²SCAN single point with density of states (7 atoms, 135 k-points, 1,080-point k-mesh for the density of states): 15 s on 16 vCPUs (AMD EPYC).", "r²SCAN+SOC single point with density of states (7 atoms, 135 k-points, 1,080-point k-mesh for the density of states): 41 s on 16 vCPUs (AMD EPYC).", "Together these used 57 vCPU-minutes."]}}